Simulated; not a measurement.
{"reaction": "[Al(NHMe)3]2 → 2 Al(NHMe)3", "what": "Splitting the dimer of tris(methylamido)aluminium, in the gas", "ligands": {"NHMe": "methylamido"}, "about": "Each species is calculated as one uncharged molecule in vacuum, in its lowest form found, whatever its form in a real solid, liquid or vapour. Molecules are chosen to fill series, and some have never been made.", "series": ["Splitting the dimer of M(NHMe)3, in the gas", "Splitting the dimer of AlZ3, in the gas"], "method": {"program": "The DFT code, in Gaussian basis sets, with all electrons and scalar relativity (X2C).", "structures": "Shapes, conformers and spins were searched with the learned potential OrbMol-v2. The lowest few of each spin were then relaxed in PBE0-D3(BJ), which also gave the harmonic vibrations. That used x2c-TZVPPall on C and H, and the energies' basis on other atoms.", "energies": "Single points on those structures, each with a search for lower electronic states, in x2c-TZVPPall (quadruple zeta from K on) with added diffuse functions, and with no counterpoise correction. Open shells are unrestricted, and so is a singlet where that lowers it. Each species has the spin that is lowest in ωB97M-V, which is the main method. ωB97M(2) is a double hybrid.", "CCSD(T)": "On restricted Hartree–Fock orbitals, in x2c-TZVPPall, plus MP2's change on going to x2c-QZVPPall with added diffuse functions. Hf to Hg instead have cc-pwCVTZ-PP and cc-pwCVQZ-PP, with core potentials. The valence is correlated, with any shells just under it, and the rest is frozen. It isn't extrapolated to a complete basis.", "thermal_terms": "An ideal gas at 1 bar, of rigid rotors with PBE0-D3(BJ)'s unscaled harmonic vibrations. The entropy of modes under about 100 cm⁻¹ is damped by Grimme's formula. Only one conformer counts, so entropies and free energies of floppy molecules are rough. All the methods share these terms, and the spin–orbit shift.", "charges_and_bond_orders": "Intrinsic charges and spin populations come from the DFT code's own form of intrinsic atomic orbitals, and bond orders are Wiberg–Mayer indices in similar orbitals.", "spin_orbit_coupling": "Only degenerate radicals' first-order lowering is counted, from their PBE0 orbitals, or for a free atom from the DFT code's built-in PBE atom."}, "check_against_measurements": "This reaction counts as unchecked, as the check had too few cases like it. On 20 measured enthalpies of splitting dimers (halides of Li, Na, K, Al, Ga, In, Sn and Fe, and Al2Me6), ωB97M-V is off by a mean of 5 kJ/mol (3.1%), and passes the marks that were set beforehand.", "check_of_the_search": "Of 139 random reactions that were searched again, with 2.5 times the effort and other random starts, 0 of 263 species and 2 of 32 saddles came out over 4 kJ/mol lower. The largest fall in a barrier was 41 kJ/mol (13%). The reaction enthalpies moved by a mean of 0.1 kJ/mol (0.04%). That leaves out 1 whose repeat hadn't ended.", "products_less_reactants": {"enthalpy_at_298_K_kJ_per_mol": {"ωB97M-V": 221.8, "PBE0-D3(BJ)": 227.2, "r²SCAN-D4": 224.6, "ωB97M(2)": 219.6, "CCSD(T)": 220.9}, "agreement": "The 5 values agree on its sign. They span 8 kJ/mol, or 3% of ωB97M-V's.", "its_parts_kJ_per_mol": {"ωB97M-V electronic energy": 229.0, "spin–orbit shift": 0.0, "PBE0-D3(BJ) zero-point energy": -9.5, "heating to 298 K": 2.3}, "PBE0-D3(BJ)_entropy_at_298_K_J_per_mol_K": 205, "ωB97M-V_Gibbs_energy_at_1_bar_kJ_per_mol": {"298 K": 161, "500 K": 118, "700 K": 76}, "D3(BJ)_dispersion's_part_of_PBE0's_value_kJ_per_mol": 34.3}, "ceilings_on_the_rate": {"method": "A rough ceiling, as no path was searched: the equilibrium constant, times the rate at which the two products would rejoin if every collision of hard spheres 5 Å across did so, and at most kT/h. A barrier to rejoining, a change of spin or the need to line up makes the real rate lower, perhaps by powers of ten. It's the forward rate alone, in the high-pressure limit, so a small molecule at a reactor's pressure can be far slower, and a surface far faster. The rates aren't checked against measurements, and an error of 10 kJ/mol changes one 8-fold at 300 °C. The methods share their entropies, whose error can be tenfold too, and isn't in the spread.", "200 °C": {"log10_of_the_rate_per_s": {"ωB97M-V": -4.2, "PBE0-D3(BJ)": -4.8, "r²SCAN-D4": -4.6, "ωB97M(2)": -4.0, "CCSD(T)": -4.1}, "spread_across_methods_in_powers_of_ten": 0.8, "in_ωB97M-V": {"set_by": "the products' parting", "ΔH_kJ_per_mol": 220, "log10_of_the_prefactor_of_exp(−ΔH/RT)_per_s": 20.1}}, "300 °C": {"log10_of_the_rate_per_s": {"ωB97M-V": 0.0, "PBE0-D3(BJ)": -0.5, "r²SCAN-D4": -0.2, "ωB97M(2)": 0.2, "CCSD(T)": 0.1}, "spread_across_methods_in_powers_of_ten": 0.7, "in_ωB97M-V": {"set_by": "the products' parting", "ΔH_kJ_per_mol": 219, "log10_of_the_prefactor_of_exp(−ΔH/RT)_per_s": 20.0}}, "400 °C": {"log10_of_the_rate_per_s": {"ωB97M-V": 3.0, "PBE0-D3(BJ)": 2.6, "r²SCAN-D4": 2.8, "ωB97M(2)": 3.2, "CCSD(T)": 3.1}, "spread_across_methods_in_powers_of_ten": 0.6, "in_ωB97M-V": {"set_by": "the products' parting", "ΔH_kJ_per_mol": 217, "log10_of_the_prefactor_of_exp(−ΔH/RT)_per_s": 19.9}}}, "species": [{"species": "[Al(NHMe)3]2", "name": "tris(methylamido)aluminium dimer", "formula": "C6H24Al2N6", "spin": "singlet", "starts_relaxed": {"by the learned potential": 72, "by DFT, until clearly higher": 3}, "in_PBE0-D3(BJ)": {"bonds_to_the_centre": [{"ligand": "NHMe", "count": 2, "binds": "bridging", "distances_Å": {"Al–N": [1.949, 1.956]}, "sum_of_those_bonds'_orders": 0.96, "ligand's_intrinsic_charge_e": -0.32}, {"ligand": "NHMe", "count": 4, "distances_Å": {"Al–N": 1.792}, "bond_order": 0.82, "relaxed_force_constant_N_per_m": 348, "ligand's_intrinsic_charge_e": -0.44}], "angles_degrees": {"N–Al–N": [88, 108, 109, 114, 115, 119]}, "distance_between_the_centres_Å": 2.8, "bond_order_between_the_centres": 0.05, "centre's_charge_e": {"intrinsic": 1.2, "Bader": 2.48}, "dipole_moment_D": 0.72, "highest_filled_level_eV": -5.87, "orbital_gap_eV": 5.51, "zero_point_energy_kJ_per_mol": 864.7, "entropy_at_298_K_J_per_mol_K": 661, "strongest_harmonic_infrared_bands_[cm⁻¹,km/mol]": [[768, 209], [818, 282], [1148, 247], [1154, 198], [2981, 538]], "atoms_Å": "Al 0.000 0.000 0.000; C -0.356 2.008 -2.108; N -0.302 0.566 -1.840; H -0.758 2.222 -3.101; H -0.996 2.489 -1.369; H 0.631 2.469 -2.024; H 0.377 0.145 -2.467; C 2.159 -1.425 1.295; N 1.590 -0.818 0.114; H 3.139 -1.010 1.561; H 2.280 -2.514 1.209; H 1.506 -1.249 2.154; H 2.198 -0.910 -0.683; C -1.712 1.793 1.549; N -0.420 1.234 1.230; H -2.013 1.620 2.591; H -2.488 1.347 0.919; H -1.768 2.876 1.374; H 0.321 1.680 1.747; Al -1.918 -0.527 -1.970; C -4.672 0.232 -2.373; N -3.305 0.602 -2.083; H -5.365 0.452 -1.550; H -5.066 0.724 -3.271; H -4.730 -0.845 -2.556; H -3.203 1.597 -1.969; C -1.265 -2.641 0.001; N -1.526 -1.209 -0.188; H -1.046 -2.876 1.046; H -0.389 -2.929 -0.581; H -2.110 -3.253 -0.322; H -2.278 -0.932 0.435; C -2.316 -1.867 -4.494; N -1.871 -1.901 -3.119; H -1.510 -2.048 -5.216; H -2.731 -0.881 -4.722; H -3.110 -2.596 -4.702; H -1.535 -2.813 -2.856"}}, {"species": "Al(NHMe)3", "name": "tris(methylamido)aluminium", "formula": "C3H12AlN3", "spin": "singlet", "starts_relaxed": {"by the learned potential": 32, "by DFT, until clearly higher": 2}, "in_PBE0-D3(BJ)": {"bonds_to_the_centre": [{"ligand": "NHMe", "count": 3, "distances_Å": {"Al–N": 1.773}, "bond_order": 0.87, "relaxed_force_constant_N_per_m": 381, "ligand's_intrinsic_charge_e": -0.41}], "angles_degrees": {"N–Al–N": [120]}, "centre's_charge_e": {"intrinsic": 1.25, "Bader": 2.44}, "dipole_moment_D": 0.16, "highest_filled_level_eV": -6.18, "orbital_gap_eV": 5.83, "zero_point_energy_kJ_per_mol": 427.6, "entropy_at_298_K_J_per_mol_K": 433, "strongest_harmonic_infrared_bands_[cm⁻¹,km/mol]": [[435, 237], [789, 235], [1160, 350], [1404, 154], [2997, 347]], "atoms_Å": "Al 0.000 0.000 0.000; C -0.008 -0.740 2.797; N -0.672 -0.621 1.518; H -0.537 -0.207 3.596; H 0.115 -1.781 3.119; H 0.992 -0.304 2.741; H -1.614 -0.977 1.550; C 2.431 1.011 -1.198; N 1.739 0.320 -0.133; H 1.711 1.403 -1.921; H 3.009 1.869 -0.836; H 3.118 0.360 -1.753; H 2.375 -0.020 0.570; C -2.513 0.318 -1.398; N -1.067 0.315 -1.380; H -2.927 1.268 -1.754; H -2.934 -0.480 -2.022; H -2.900 0.169 -0.387; H -0.680 0.490 -2.293"}}], "notes_on_the_results": {"remarks": ["The dimer is bridged by 2 NHMe."]}, "run_times": ["search over shapes, conformers and spins, with the learned potential OrbMol-v2, 2 runs (19 to 38 atoms): 129 to 1,093 s each on 4 vCPUs (AMD EPYC).", "PBE0-D3(BJ) relaxations and vibrations, in the DFT code (38 atoms): 927 s on 16 vCPUs (AMD EPYC).", "single points in four functionals, with PBE0's charges and bond orders, in the DFT code (38 atoms): 221 s on 16 vCPUs (AMD EPYC).", "PBE0-D3(BJ) relaxations and vibrations, in the DFT code (19 atoms): 167 s on 8 vCPUs (AMD EPYC).", "single points in four functionals, with PBE0's charges and bond orders, in the DFT code (19 atoms): 90 s on 8 vCPUs (AMD EPYC).", "CCSD(T) in a triple-zeta basis, and MP2 in a quadruple-zeta one, in the DFT code (38 atoms): 65 s on one H200.", "CCSD(T) in a triple-zeta basis, and MP2 in a quadruple-zeta one, in the DFT code (19 atoms): 218 s on 16 vCPUs (AMD EPYC)."]}